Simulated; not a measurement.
{"formula": "Sr3Pd2Sn2", "space_group": "Pbcm", "property": "Mössbauer parameters", "of": {"nucleus": "119Sn"}, "method": {"name": "r²SCAN", "program": "dft", "known_error": "In our tests its isomer shifts missed 27 measured ones by 0.12 mm/s on average, and its splittings were typically a quarter off, and too large for tin(II)."}, "notes": ["The parameters are for atoms at rest. Velocities are for the γ ray of 23.87 keV. The splitting has the sign of eQVzz, for the excited level's tabulated quadrupole moment Q of −132 mb (Stone, IAEA, INDC(NDS)-0833, 2021). A site's number counts its element's sites in the structure's order.", "The isomer shift is against CaSnO₃ or SnO₂, from the density at the nucleus by a straight line that is fitted to the measured shifts of 27 sites. How well it ranks similar crystals hasn't been tested.", "Spin–orbit coupling is left out, which can move the gradients at and beside Sn. In our tests it moved some heavy elements' by next to nothing, and Bi's in Bi₂Se₃ by over half."], "structure": {"cell": {"a": 6.136, "b": 8.913, "c": 14.346}, "sites": [["Sr", "4d", 0.1529, 0.2489, 0.25], ["Sr", "8e", 0.3534, 0.6062, 0.5995], ["Pd", "8e", 0.1162, 0.5307, 0.0868], ["Sn", "4c", 0.1328, 0.25, 0], ["Sn", "4d", 0.3341, 0.5975, 0.25]], "relaxed_in": "r²SCAN", "starting_structure": "a calculated one from the Alexandria database"}, "values": {"sites": {"Sn1": {"isomer_shift_mm_per_s": 1.76, "quadrupole_splitting_mm_per_s": -0.51, "Vzz_1e21_V_per_m2": 5.98, "asymmetry": 0.46, "Vzz_axis": "at 54° to its shortest bond (to Pd)"}, "Sn2": {"isomer_shift_mm_per_s": 1.83, "quadrupole_splitting_mm_per_s": 0.53, "Vzz_1e21_V_per_m2": -6.06, "asymmetry": 0.61, "Vzz_axis": "at 88° to its shortest bond (to Pd)"}}, "mean_isomer_shift_mm_per_s": 1.8}, "ground_state": {"method": "r²SCAN", "program": "dft", "energy_above_hull_meV_per_atom": 0, "magnetic_order": "none"}, "notes_on_the_results": {"notes": ["At Sn2, a coarser mesh of k-points changes the quadrupole splitting by 0.03 mm/s.", "By Löwdin's projections, Sn1's valence shell holds 1.33 s and 3.03 p electrons, of which the p orbital along the axis of Vzz holds 0.96 electrons, and the two across it 1.03 each on average; Sn2's valence shell holds 1.30 s and 3.20 p electrons, of which the p orbital along the axis of Vzz holds 1.11 electrons, and the two across it 1.04 each on average. These counts move charge from anions to cations, so they compare only between sites with like neighbours, and to about 0.03 electron. In our tests an imbalance of under 0.2 electron followed the gradient poorly. In a few test crystals an s electron was worth about +3.6 mm/s of shift, and a p electron −0.4."]}, "run_times": {"this_property": ["r²SCAN single point with electric field gradients, 2 runs (28 atoms): 30 s (105 k-points) and 40 s (126 k-points) on 16 vCPUs (Intel Xeon).", "r²SCAN single point (28 atoms, 120 k-points): 93 s on 16 vCPUs (Intel Xeon).", "Together these used 43 vCPU-minutes."]}}